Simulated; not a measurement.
{"formula": "Ga3AlO6", "space_group": "P-1", "property": "doping limits", "method": {"name": "r²SCAN supercells of the charged native defects, at one k-point, corrected for their size, and set against HSE06's band edges", "program": "VASP 6.6.1, with our DFT code for the band edges and the permittivity, and pydefect 0.10.1 for the correction", "known_error": "Where two crystals' limits differed by 0.75 eV or more, the one with the lower value had reached the higher measured carrier density in 26 of 26 p-type pairs, mostly against three oxides, and 36 of 47 n-type ones, and in wide gaps the limits can be too hopeful by 0.7 eV or more."}, "notes": ["The limits are from vacancies of Ga, Al and O; interstitial Ga, Al and O; the antisites O on Ga, O on Al, Ga on O, Al on O and Ga on Al. Of the sites of O, only three were calculated. Net charges are in brackets, with any spin. With its electrons paired, each is taken at its usual charges, or, if it has none, at growing charges of both signs, up to one that is too great for it, and beyond 4 only as far as its ions' full charges lead. Unpaired electrons are tried where one of those states has a level for them. A listed state needn't be the defect's stable one anywhere in the gap, and at a high charge may include carriers that the host traps beside it. The supercell has 100 atoms, and its images lie 10.4 Å apart. There, at one mean-value k-point, away from Γ, VASP relaxed 143 defect structures with PBEsol, and then, with r²SCAN, each defect's best at each charge that it held. A relaxation stops, often at its first step in the second functional, once it is predicted to gain under 4 meV more in the first or 8 meV in the second, and that gain is counted. One that runs out of steps may have up to 50 meV left. The size correction (after Kumagai and Oba) uses a static permittivity of 9.2 to 11.9 by axis.", "A limit is the Fermi level at which the first of these native defects costs nothing, and says nothing of whether a dopant dissolves or is shallow.", "The remaining notes are on the crystal's structure and ground state.", "The gap in r²SCAN is typically 20 to 30% too narrow, by our tests."], "caution": "Some of these results are doubtful; see the notes after them.", "structure": {"cell": {"a": 6.001, "b": 6.244, "c": 6.498, "alpha": 71.31, "beta": 62.51, "gamma": 76.06}, "sites": [["Ga", "2i", 0.0764, 0.3186, 0.1892], ["Ga", "2i", 0.1054, 0.1787, 0.7049], ["Ga", "2i", 0.401, 0.8149, 0.2957], ["Al", "2i", 0.4206, 0.6808, 0.8207], ["O", "2i", 0.0618, 0.6551, 0.0613], ["O", "2i", 0.1294, 0.9929, 0.248], ["O", "2i", 0.2335, 0.3286, 0.3884], ["O", "2i", 0.2851, 0.6709, 0.6145], ["O", "2i", 0.3706, 0.998, 0.7633], ["O", "2i", 0.4497, 0.352, 0.9365]], "relaxed_in": "r²SCAN", "starting_structure": "an ordered model of a disordered alloy, made by putting other elements into a structure from the Materials Project or the Crystallography Open Database and relaxing it with the learned potential PET-OMat"}, "values": {"host_band_gap_eV": 4.63, "p_type_limit_above_valence_band_eV": null, "n_type_limit_below_conduction_band_eV": -0.26, "growth_for_these_limits": "the best for each doping"}, "ground_state": {"method": "r²SCAN", "program": "our DFT code", "energy_above_hull_meV_per_atom": 3, "magnetic_order": "none"}, "notes_on_the_results": {"notes": ["Aligned by the mean electrostatic potential, HSE06's valence-band top lies 0.87 eV below r²SCAN's, and its conduction-band bottom 0.30 eV above r²SCAN's, whose gap is 3.46 eV with the supercell's settings. The chemical potentials are bounded by the crystal's competing phases, calculated in our DFT code with r²SCAN at 0 K, and by O₂ at 1000 K and 1 bar, with free energies from CODATA and the NIST-JANAF tables. Any lower form of its own formula is ignored. These energies put the crystal 3 meV per atom above its competing phases of other formulas, which is within the functional's error, so it is taken as level with them, which narrows the chemical potentials' range or fixes them.", "p-type limit: not settled, since the atoms didn't settle around one form of Al on O (5+), which might pin first. The structures that did settle put it at 0.83 eV or more, counted from the valence-band top into the gap. With the Fermi level at that value, the O vacancy (2+) costs nothing. This is with chemical potentials, counted from the elements at 0 K, of −3.57 eV for Ga, −6.62 eV for Al and −1.10 eV for O, in equilibrium with O₂ gas at 1000 K and 1 bar, solid Al₂O₃ from the Materials Project and solid Ga₂O₃ from the Materials Project.", "In that growth, with the Fermi level at the valence-band top, the formation energies, in the order in which the donors would pin it, are −1.66 eV for the O vacancy (2+), −1.59 eV for interstitial Ga (3+), −1.39 eV for interstitial Al (3+), −2.06 eV for Ga on O (5+), −1.88 eV for Al on O (5+), −0.38 eV for Al on O (4+, spin 1/2), −0.30 eV for Ga on O (4+, spin 1/2), 0.44 eV for Ga on O (3+), 1.09 eV for Al on O (3+), 2.18 eV for interstitial Ga (2+, spin 1/2), 4.23 eV for Ga on O (2+, spin 1/2), 5.12 eV for O on Ga (2+, spin 1/2), 5.49 eV for interstitial Ga (+), 5.79 eV for O on Ga (+, spin 1), 7.01 eV for O on Al (+), 7.54 eV for Ga on O (+) and 9.92 eV for Al on O (+). Around the O vacancy (2+), one Ga atom nearby moves 1.2 Å away from the site, and then has 3 O at 1.83 Å.", "n-type limit: −0.26 eV, counted from the conduction-band bottom into the gap, and so inside the band. Only with the Fermi level there would the Ga vacancy (3−) cost nothing. In a gap this wide, the error in that edge leaves it open whether n-type doping is hindered. This is with chemical potentials, counted from the elements at 0 K, of −0.18 eV for Ga, −3.23 eV for Al and −3.36 eV for O, in equilibrium with solid Al₂O₃ from the Materials Project, solid Ga₂O₃ from the Materials Project and solid GaO from our own calculations. The limit depends on how stable solid GaO really is, for which only a predicted structure was used.", "In that growth, with the Fermi level at the conduction-band bottom, the formation energies, in the order in which the acceptors would pin it, are 0.79 eV for the Ga vacancy (3−), 1.87 eV for the Al vacancy (3−), 6.02 eV for O on Al (5−), 6.13 eV for O on Ga (5−), 2.75 eV for interstitial O (2−), 6.70 eV for O on Ga (4−, spin 1/2), 6.70 eV for O on Al (4−, spin 1/2), 3.39 eV for the Ga vacancy (2−, spin 1/2), 4.24 eV for the Al vacancy (2−, spin 1/2), 6.53 eV for Ga on O (3−), 6.97 eV for O on Ga (3−), 7.13 eV for O on Al (3−), 5.76 eV for Ga on O (2−, spin 1/2), 8.14 eV for O on Ga (2−, spin 1/2), 4.25 eV for interstitial O (−, spin 1/2), 8.55 eV for O on Al (2−, spin 1/2), 5.50 eV for Ga on O (−), 9.43 eV for Al on O (−), 10.20 eV for O on Ga (−) and 10.75 eV for O on Al (−). Where a defect costs more at a greater charge, by these energies it never takes that charge with the Fermi level in the gap. Around the Ga vacancy (3−), one Ga atom nearby moves 1.8 Å, to lie between two empty sites, and then has 6 O at 1.95 to 2.00 Å.", "HSE06 often falls short in a gap this wide. DD-RSH-CAM, a hybrid whose exact exchange follows the crystal's screening in r²SCAN, puts the band edges 6.3 eV apart, by our DFT code and without spin–orbit coupling. In oxides that is often 0.5 eV or more too wide. With its edges in place of HSE06's, the same defects would give an n-type limit of 0.12 eV. In our tests on four oxides and nitrides, published n-type limits lay within about 0.2 eV of DD-RSH-CAM's, and three p-type ones between the two hybrids'.", "O on Ga (3+), O on Al (3+) and O on Al (2+) are left out, since each doesn't hold that charge here, and takes electrons from the valence band or from distant atoms. Al on O (2+), Ga on Al (2−), Ga on Al (−), Al on O (3−) and Al on O (2−) are left out, since each doesn't hold that charge here, and gives electrons to the conduction band or to distant atoms. Whether a defect holds a charge was tested only in PBEsol or r²SCAN, so a state that is left out might be held with the Fermi level between r²SCAN's band edge and HSE06's. The n-type limit lies beyond r²SCAN's own band edge, so such a state could pin the Fermi level sooner."]}, "run_times": {"this_property": ["Our DFT code, r²SCAN single point (20 atoms, 48 k-points): 13 s on 4 vCPUs (AMD EPYC).", "Our DFT code, HSE06 single point with band energies (20 atoms, 3×3×3 k-mesh, bands at 2 k-points): 47 s on 16 vCPUs (AMD EPYC).", "Our DFT code, r²SCAN single point with band energies (20 atoms, 100 k-points, bands at 4 k-points): 10 s on 16 vCPUs (AMD EPYC).", "Our DFT code, r²SCAN DFPT Γ-point phonons, permittivity and Born charges with their ground state (20 atoms, 48 k-points, further k-points of its own for the field's response): 53 s on 16 vCPUs (AMD EPYC).", "pydefect, finite-size charge corrections, 181 runs: 2 to 4 s each on 4 vCPUs, summing to 8.1 min.", "Our DFT code, r²SCAN DFPT permittivity and Born charges with their ground state (20 atoms, 48 k-points, further k-points of its own for the field's response): 1.7 min on 4 vCPUs (Intel Xeon Platinum 8259CL).", "Our DFT code, RPA@r²SCAN dielectric matrix at one q-point with its ground state (20 atoms, 4 k-points, 848 empty bands, 150 eV screening cutoff): 17 s on 16 vCPUs (AMD EPYC).", "Our DFT code, DD-RSH-CAM single point (20 atoms, 3×3×3 k-mesh): 37 s on 16 vCPUs (AMD EPYC).", "Our DFT code, DD-RSH-CAM's screened stand-in single point with band energies (20 atoms, 3×3×3 k-mesh, bands at 2 k-points): 54 s on 16 vCPUs (AMD EPYC).", "Its runs, timed or not, include those on the perfect crystal, and any on an element, but not those behind its hull of competing phases."]}}